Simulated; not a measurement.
{"formula": "YZn2", "space_group": "Fd-3m", "property": "electric field gradients and quadrupole couplings", "method": {"name": "r²SCAN", "program": "dft", "known_error": "In our tests on 74 crystals, 83 quadrupole couplings of various elements lay typically 10% from the measured ones, and within 25% four times in five, though small ones can be far off."}, "notes": ["The gradients are for atoms at rest. Vzz is the tensor's principal value of largest size. A coupling is the size of eQVzz/h, for the isotope's tabulated quadrupole moment Q (Stone, IAEA, INDC(NDS)-0833, 2021)."], "structure": {"origin_choice": 2, "cell": {"a": 7.671}, "sites": [["Y", "8a", 0.125, 0.125, 0.125], ["Zn", "16d", 0.5, 0.5, 0.5]], "relaxed_in": "r²SCAN", "starting_structure": "a calculated one from the Materials Project"}, "values": {"sites": {"Y": {"Vzz_1e21_V_per_m2": 0.0}, "Zn": {"Vzz_1e21_V_per_m2": 2.98, "asymmetry": 0.0, "Vzz_axis": "along ⟨111⟩", "isotope": "67Zn", "quadrupole_coupling_size_MHz": 8.8, "highest_NQR_line_MHz": 2.64}}}, "ground_state": {"method": "r²SCAN", "program": "dft", "energy_above_hull_meV_per_atom": 72, "magnetic_order": "none"}, "notes_on_the_results": {"notes": ["Among the atoms of Zn, Vzz lies along 4 different directions.", "The remaining notes are on the crystal's structure and ground state.", "The crystal lies 72 meV per atom above another structure of this formula, one built by analogy with a form of TbZn₂, in space group Imma."]}, "run_times": {"this_property": ["r²SCAN single point with electric field gradients, 2 runs (6 atoms): 14 s (12×12×12 k-mesh) and 19 s (15×15×15 k-mesh) on 4 vCPUs (Intel Xeon)."]}}